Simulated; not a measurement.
{"formula": "KNiInF6", "space_group": "P-31c", "property": "electric field gradients and quadrupole couplings", "method": {"name": "r²SCAN+U (U = 2.4 eV on Ni)", "program": "our DFT code", "known_error": "In our tests on 74 crystals, none a known magnet or with a U, 83 quadrupole couplings lay typically 10% from the measured ones, but small ones can be far off, and in four salts with nearly degenerate d orbitals Fe's Mössbauer splittings were mostly 1.6 to 3 times too large."}, "notes": ["The gradients are for atoms at rest. Vzz is the tensor's principal value of largest size. A coupling is the size of eQVzz/h, for the isotope's tabulated quadrupole moment Q (Stone, IAEA, INDC(NDS)-0833, 2021).", "Spin–orbit coupling is left out, which can move the gradients at and beside In. In our tests it moved some heavy elements' by next to nothing, and Bi's in Bi₂Se₃ by over half.", "The gradient at Ni is less sure than the known error says. In our repeats of gradients over 0.3 × 10²¹ V/m² that passed our other checks, our DFT code's and VASP's sizes differed by over a quarter at 17 of 48 sites of Ni and 12 of 44 of Ir, against 4% of all others.", "The gradients are those of the magnetic state, whose order, uneven filling of the orbitals or slight distortion can give a site a gradient or an asymmetry that the structure's symmetry forbids. Where it makes a site's atoms differ, the largest is given. An NQR line leaves out the hyperfine field of that order, which would split it.", "The remaining notes are on the crystal's structure and ground state.", "In our tests on five chlorides and bromides, the gap in r²SCAN with a U was up to 1.5 eV too narrow. We have tested no fluoride, whose gap may be several eV too narrow.", "r²SCAN+U can choose the wrong magnetic order, or give one to a crystal that really has none."], "caution": "Some of these results are doubtful; see the notes after them.", "values": {"sites": {"K": {"Vzz_1e21_V_per_m2": -1.21, "asymmetry": 0.0, "isotope": "39K", "quadrupole_coupling_size_MHz": 1.76, "highest_NQR_line_MHz": 0.882}, "In": {"Vzz_1e21_V_per_m2": 4.63, "asymmetry": 0.0, "Vzz_axis": "along c", "isotope": "115In", "quadrupole_coupling_size_MHz": 86.3, "highest_NQR_line_MHz": 14.4}, "Ni": {"Vzz_1e21_V_per_m2": 0.4, "asymmetry": 0.0, "isotope": "61Ni", "quadrupole_coupling_size_MHz": 1.56, "highest_NQR_line_MHz": 0.778}, "F": {"Vzz_1e21_V_per_m2": -6.88, "asymmetry": 0.84}}}, "structure": {"cell": {"a": 5.459, "c": 11.331}, "sites": [["K", "2b", 0, 0, 0], ["In", "2c", "1/3", "2/3", 0.25], ["Ni", "2d", "2/3", "1/3", 0.25], ["F", "12i", 0.0097, 0.3766, 0.6519]], "relaxed_in": "r²SCAN+U (U = 2.4 eV on Ni)", "starting_structure": "a guess, made by putting other elements into a known structure and scaling its cell"}, "ground_state": {"method": "r²SCAN+U", "program": "our DFT code", "energy_above_hull_meV_per_atom": 28, "magnetic_order": "ferromagnetic", "kind_of_order_is_decided_in_this_method": false}, "notes_on_the_results": {"notes": ["By Löwdin's projections, In's p orbital along the axis of Vzz holds 0.30 electrons, and the two across it 0.34 each on average. These counts move charge from anions to cations, so they compare only between sites with like neighbours, and to about 0.03 electron. In our tests an imbalance of under 0.2 electron followed the gradient poorly.", "Where the asymmetry is near 1, Vzz's sign and axis say little.", "The remaining notes are on the crystal's structure and ground state.", "The magnetic order is undecided, since the lowest states are too close to rank with confidence."]}, "run_times": {"this_property": ["Our DFT code, r²SCAN+U single point with electric field gradients (18 atoms, 196 k-points, spin-polarised): 10 s on 16 vCPUs (AMD EPYC).", "Our DFT code, r²SCAN+U single point (18 atoms, 196 k-points, spin-polarised): 22 s on 16 vCPUs (Intel Xeon).", "Together these used 8.5 vCPU-minutes."]}}